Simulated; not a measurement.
{"formula": "CaAu2Ga2", "space_group": "P4/nmm", "property": "Mössbauer parameters", "of": {"nucleus": "197Au"}, "method": {"name": "r²SCAN", "program": "dft", "known_error": "Those of linear gold(I) were 11 to 38% too small, and those of square-planar gold(III) up to 1.9 mm/s off, most of all where the measured one is near zero."}, "notes": ["Spin–orbit coupling is left out, which can move the gradients at and beside Au. In our tests it moved some heavy elements' by next to nothing, and Bi's in Bi₂Se₃ by over half.", "The line was fitted to shifts from −1.47 to +2.45 mm/s, so one outside that range may be further off."], "caution": "Some of these results are doubtful; see the notes after them.", "values": {"sites": {"Au1": {"isomer_shift_mm_per_s": null, "quadrupole_splitting_mm_per_s": 0.41, "Vzz_1e21_V_per_m2": 3.82, "asymmetry": 0, "Vzz_axis": "along c"}, "Au2": {"isomer_shift_mm_per_s": null, "quadrupole_splitting_mm_per_s": -0.24, "Vzz_1e21_V_per_m2": -2.28, "asymmetry": 0, "Vzz_axis": "along c (towards a neighbouring Ga)"}}}, "structure": {"origin_choice": 2, "cell": {"a": 4.36, "c": 10.658}, "sites": [["Ca", "2c", 0.25, 0.25, 0.2498], ["Au", "2a", 0.75, 0.25, 0], ["Au", "2c", 0.25, 0.25, 0.6341], ["Ga", "2b", 0.75, 0.25, 0.5], ["Ga", "2c", 0.25, 0.25, 0.8694]], "relaxed_in": "r²SCAN", "starting_structure": "a calculated one from the Alexandria database"}, "ground_state": {"method": "r²SCAN", "program": "dft", "energy_above_hull_meV_per_atom": 0, "magnetic_order": "none"}, "notes_on_the_results": {"notes": ["The parameters are for atoms at rest. Velocities are for the γ ray of 77.3 keV. The splitting has the sign of eQVzz, for the ground level's tabulated quadrupole moment Q of +547 mb (Stone, IAEA, INDC(NDS)-0833, 2021). A site's number counts its element's sites in the structure's order.", "At Au1 the isomer shift comes out as +3.43 mm/s.", "At Au2 the isomer shift comes out as +4.81 mm/s.", "At Au2, a coarser mesh of k-points changes the quadrupole splitting by 0.03 mm/s.", "By Löwdin's projections in the DFT code, Au1's d orbitals hold 9.61 electrons, and dxy + dx²−y² − (dxz + dyz)/2 − dz² is 0.00, with z along the axis of Vzz; Au2's d orbitals hold 9.56 electrons, and dxy + dx²−y² − (dxz + dyz)/2 − dz² is −0.01, with z along the axis of Vzz. These counts move charge from anions to cations, so they compare only between sites with like neighbours, and to about 0.03 electron. A positive imbalance makes Vzz more positive, but uneven p orbitals, which aren't counted, often outweigh it.", "The isomer shift is against a source in Pt, from the density at the nucleus by a straight line that is fitted to the measured shifts of 12 sites. It misses those by nearly a fifth of their range, so the shift isn't given as a value."]}, "run_times": {"this_property": ["r²SCAN single point with electric field gradients (10 atoms, 1,960 k-points): 83 s on 4 vCPUs (Intel Xeon).", "r²SCAN single point with electric field gradients on a coarser k-mesh as a check (10 atoms, 968 k-points): 53 s on 4 vCPUs (Intel Xeon).", "r²SCAN single point (10 atoms, 432 k-points): 26 s on 4 vCPUs (AMD EPYC).", "Together these used 11 vCPU-minutes."]}}